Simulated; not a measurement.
{"formula": "CsBiGeI6", "space_group": "P312", "property": "spin–orbit splittings at the band edges", "method": {"name": "r²SCAN with spin–orbit coupling", "program": "dft", "known_error": "In our tests on 11 semiconductors with no atom heavier than tellurium, r²SCAN's split-off energies were typically 5% under the measured ones (in Carrier and Wei, arXiv:cond-mat/0403409), while its gaps are usually too narrow, and its spin splittings have had only one test against measurement (Sakano et al., arXiv:1205.3005)."}, "notes": ["The bands, and so the gap, were made self-consistent with spin–orbit coupling, with no atom moved.", "Coordinates of k are in the reciprocal axes of the conventional cell.", "The remaining notes are on the crystal's structure and ground state.", "Without spin–orbit coupling, the gap in r²SCAN+rVV10 of a compound of Pb, Bi or Po can be far wider than the real one, as it is in PbTe and Bi₂Te₃.", "With spin–orbit coupling a gap in r²SCAN+rVV10 is usually too narrow, so it needn't be nearer the real one than the gap without."], "structure": {"cell": {"a": 7.752, "c": 8.465}, "sites": [["Cs", "1a", 0, 0, 0], ["Bi", "1d", "1/3", "2/3", 0.5], ["Ge", "1f", "2/3", "1/3", 0.5], ["I", "6l", 0.372, 0.0083, 0.7111]], "relaxed_in": "r²SCAN+rVV10", "starting_structure": "a calculated one from the Alexandria database"}, "values": {"r²SCAN_gap_without_the_coupling_eV": 2.76, "r²SCAN_gap_with_the_coupling_eV": 1.79, "valence_top_at": "near k = (0.17, 0.17, 0.42)", "conduction_bottom_at": "near k = (0.04, 0, 0.5)", "valence_spin_splitting_meV": 120, "conduction_spin_splitting_meV": 24, "conduction_spin_splitting_coefficient_α_eV_Å": 0.31}, "ground_state": {"method": "r²SCAN+rVV10", "program": "dft", "energy_above_hull_meV_per_atom": 63, "magnetic_order": "none"}, "notes_on_the_results": {"notes": ["Without the coupling, the conduction edge at A has three levels within 134 meV. With it, the second pair of levels there lies 1.20 eV higher than the first, and the third 1.33 eV higher. The closest fit to one threefold level has a split-off energy of 1.26 eV. That doesn't count as a value, since without the coupling another level lies 1.14 eV higher, and the coupling here may be strong enough to mingle the two.", "Without the coupling, the valence edge isn't a threefold level that lies clear of the other bands, so it gets no split-off energy.", "Spins at the valence edge: the band's two branches lie 123 meV apart. The edge is a valley away from the k-points at which time reversal makes them meet, so it has no linear coefficient. Of such points the band comes nearest to the edge at M, 55 meV lower, near which its branches part by 2αk, with α of 0.38 eV Å along [2 1 0], 0.33 roughly along [0 1 0], and 0.07 at right angles to both.", "Spins at the conduction edge: the band's two branches lie 24 meV apart. The edge lies 0.039 Å⁻¹ from A, where time reversal makes them meet, and 5.3 meV lower than the band there. Near A they part by 2αk, with a linear coefficient α of 0.31 eV Å across [0 0 1] and 0.16 along it. The spins point towards the point or away from it, in a radial pattern. Their component along any one axis makes up at most 46% of their squared length, with each direction of k weighted by its splitting squared. Rashba's pattern makes up 0% of the spins' squared length, with the same weights."]}, "run_times": {"this_property": ["r²SCAN single point, 2 runs (9 atoms): 20 s (3×3×3 k-mesh) and 32 s (5×5×5 k-mesh) on 4 vCPUs (Intel Xeon).", "r²SCAN single point with band energies, 2 runs (9 atoms, 3×3×3 k-mesh): 48 s (bands at 33 k-points) and 55 s (bands at 40 k-points) on 4 vCPUs (Intel Xeon).", "r²SCAN+SOC single point with band energies (9 atoms, 3×3×3 k-mesh, with a search for the band edges over many further k-points): 59 s on 16 vCPUs (Intel Xeon).", "Together these used 26 vCPU-minutes."]}}